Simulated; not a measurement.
{"formula": "SiO2", "space_group": "P3_221", "property": "a dopant's or impurity's charge states, levels and formation energy", "of": {"defect": "As on Si's site"}, "series": ["Guests on Si's site in SiO2 (P3_221)", "As on Si's site in different crystals"], "results": {"r²SCAN": {"method": {"name": "r²SCAN supercell at one k-point, searched from several starting structures in PBEsol, corrected for its size, and set against HSE06's band edges, with the energies of the states that are stable or nearly so from a larger supercell of 162 atoms", "program": "VASP 6.6.1 for the supercells and the alignment of the band edges, and our DFT code for the host's permittivities, gap in HSE06 and competing phases, with our own scripts for the search, the relaxations and the size correction", "known_error": "As it's run here, 16 levels of single donors were 0.12 eV from measured ones on average, or 39% of their mean depth. It gave no value for 4 more, which may be the harder ones. The tests of the method as it's run here weren't blind: the calculation, and our rules for which values count, were refined after results on those cases had been seen, though nothing was fitted to them. With earlier builds and no larger supercell, a blind test missed our pass mark on 20 donors, whose depths were 0.15 eV from measured ones on average (75% of the mean depth). Formation energies were checked only for 8 interstitial 3d metals in Si, and were 0.43 eV (16%) from measured ones on average, and mostly too low.", "formation_energies": "They are VASP's, all lowered by 0.09 eV, which is our DFT code's difference from it on single points at a charge of +1, each with its own elements. That is because VASP's PAW files here are lighter."}, "values": {"host_band_gap_in_HSE06_eV": 7.79, "stable_charges": [1, 0, -1], "transition_levels": [{"charges": "+1/0", "above_valence_band_eV": 4.24, "below_conduction_band_eV": 3.56}, {"charges": "0/-1", "above_valence_band_eV": 4.39, "below_conduction_band_eV": 3.4}], "formation_energy_with_fermi_level_at_valence_band_top_eV": {"+1": -2.37, "0": 1.87, "-1": 6.27}, "formation_energy_with_fermi_level_in_mid_gap_eV": 1.53, "growth_for_these_energies": {"favours_the_defect": "most", "chemical_potentials_from_elements_at_0_K_eV": {"As": -1.51, "Si": -6.86}, "in_equilibrium_with": ["O₂ gas at 1000 K and 1 bar", "solid As₂O₃ from the Materials Project"]}, "unpaired_electrons": {"+1": 0, "0": 1, "-1": 0}, "capture_of_a_carrier": {"charge_before": 0, "captures": "hole", "zero_phonon_line_eV": 4.24, "relaxation_energy_eV": 2.49, "mean_phonon_energy_meV": 65, "huang_rhys_factor": 38.5, "classical_barrier_to_nonradiative_capture_eV": 0.31, "emission_peak_if_radiative_eV": 1.75, "emission_width_at_300_K_eV": 1.03}}, "bader_charges": {"method": "Bader's partition of r²SCAN's density in our DFT code, on VASP's structures and spins, in units of e. They are usually much smaller than formal charges.", "by_the_cell's_charge": {"+1": {"guest": 2.99, "atom_that_it_replaces": 3.37, "nearest_neighbours": [{"element": "O", "count": 4, "mean_charge": -1.39, "in_the_perfect_crystal": -1.68}]}, "0": {"guest": 2.31, "atom_that_it_replaces": 3.37, "nearest_neighbours": [{"element": "O", "count": 4, "mean_charge": -1.41, "in_the_perfect_crystal": -1.68}]}, "−1": {"guest": 1.9, "atom_that_it_replaces": 3.37, "nearest_neighbours": [{"element": "O", "count": 4, "mean_charge": -1.5, "in_the_perfect_crystal": -1.68}]}}}, "second_code": {"method": "Our DFT code repeated the stable states in r²SCAN as single points on VASP's structures and spins, with its own PAW files and its own energies of the elements. It then searched each for a lower electronic state, with the spin free and the atoms held. The structures, the band edges, any change in a larger supercell and any hydrogen-like estimate are taken from the first calculation, so those aren't checked.", "levels_above_valence_band": {"(+1/0)": {"VASP_eV": 4.24, "dft_eV": 4.29, "difference_as_percent_of_the_gap": 0.6}, "(0/−1)": {"VASP_eV": 4.39, "dft_eV": 4.33, "difference_as_percent_of_the_gap": -0.8}}, "formation_energy_from_the_elements_in_mid_gap": {"VASP_eV": 6.97, "dft_eV": 6.88, "difference_as_percent": -1.2}, "search_by_charge": {"+1": "It found no state more than 0.05 eV lower.", "0": "It found no state more than 0.05 eV lower.", "−1": "It found no state more than 0.05 eV lower."}}, "g0w0": {"method": "Our DFT code ran G₀W₀ from r²SCAN, without spin–orbit coupling, on the host's own cell, with a k-mesh of 3×3×3, and on the defect's closed shells, with the supercell's 72 sites and one k-point. A closed shell's quasiparticle gives the level with the atoms held, and our own code corrects that for the cell's size, taking its charge as a point. VASP's energy of the relaxation that follows is added where an electron leaves, and subtracted where one arrives. A level that takes several electrons at once is the mean of its steps. These levels weren't converged in the cell's size or checked against measurements, and a d or f level can depend strongly on the functional from which G₀W₀ starts.", "host's_gap_eV": 9.7, "levels": {"(+1/0)": {"r²SCAN's_level_as_percent_of_HSE06's_gap": 54, "G₀W₀'s_level_above_its_valence_band_eV": 5.56, "as_percent_of_its_gap": 57, "steps": [{"from_charge": 1, "to_charge": 0, "G₀W₀'s_level_with_the_atoms_held_eV": 7.69, "r²SCAN's_relaxation_energy_eV": 2.03, "change_in_a_larger_supercell_eV": -0.1}]}, "(0/−1)": {"r²SCAN's_level_as_percent_of_HSE06's_gap": 56, "G₀W₀'s_level_above_its_valence_band_eV": 5.43, "as_percent_of_its_gap": 56, "steps": [{"from_charge": -1, "to_charge": 0, "G₀W₀'s_level_with_the_atoms_held_eV": 4.04, "r²SCAN's_relaxation_energy_eV": 1.43, "change_in_a_larger_supercell_eV": -0.04}]}}}}, "HSE06": {"method": {"name": "HSE06 supercell at one k-point, with the atoms relaxed from where r²SCAN left them after a search in PBEsol, and also from where the other hybrid did, and corrected for its size, with r²SCAN's changes of energy in a larger supercell of 162 atoms", "program": "Our DFT code, after the semilocal runs in VASP 6.6.1, with our own scripts for the search, the relaxations and the size correction", "known_error": "As it's run here, 19 levels of single donors were 0.10 eV from measured ones on average, or 32% of their mean depth. It gave no value for 1 more, which may be the harder ones. The tests of the method as it's run here weren't blind: the calculation, and our rules for which values count, were refined after results on those cases had been seen, though nothing was fitted to them. With an earlier build of VASP, no larger supercell and the atoms held, a blind test missed our pass mark on 20 donors, whose depths were 0.13 eV from measured ones on average (59% of the mean depth)."}, "values": {"host_band_gap_eV": 7.82, "stable_charges": [1, -1], "further_charges_may_be_stable": true, "transition_levels": [{"charges": "+1/-1", "above_valence_band_eV": 4.37, "below_conduction_band_eV": 3.46}]}}, "DD-RSH-CAM": {"method": {"name": "DD-RSH-CAM supercell at one k-point, with the atoms relaxed from where r²SCAN left them after a search in PBEsol, and also from where the other hybrid did, and corrected for its size, with r²SCAN's changes of energy in a larger supercell of 162 atoms", "program": "Our DFT code, after the semilocal runs in VASP 6.6.1, with our own scripts for the search, the relaxations and the size correction", "known_error": "As it's run here, 20 levels of single donors were 0.15 eV from measured ones on average, or 50% of their mean depth, and mostly too deep. The tests of the method as it's run here weren't blind: the calculation, and our rules for which values count, were refined after results on those cases had been seen, though nothing was fitted to them. With an earlier build of VASP, no larger supercell and the atoms held, a blind test missed our pass mark on 17 donors, whose depths were 0.19 eV from measured ones on average (79% of the mean depth)."}, "values": {"host_band_gap_eV": 10.96, "stable_charges": [1, -1], "transition_levels": [{"charges": "+1/-1", "above_valence_band_eV": 6.69, "below_conduction_band_eV": 4.27}]}}}, "agreement": "The functionals r²SCAN, HSE06 and DD-RSH-CAM agree that this defect can turn positive (a donor level) or negative (an acceptor level), but not on its charges: in r²SCAN it is stable at a charge of +1, 0 and −1; in HSE06 and DD-RSH-CAM at +1 and −1. A level counts here however deep it is, and needn't dope the crystal. Further charges may be stable in HSE06. The one level that can be compared is (+1/−1): HSE06 and DD-RSH-CAM put it 56% and 61% of the way up their gaps, and differ by 5% of the gap. These results aren't independent: the hybrids start from r²SCAN's structures and spins, or from each other's, and try no other charge, and r²SCAN takes HSE06's band edges.", "formation_energy_from_the_elements_in_mid_gap": {"about": "The guest comes from its element at 0 K, and any atom that it replaces returns to its own, so no compound limits their chemical potentials. The Fermi level is in the middle of HSE06's gap, and each method has its own lowest charge there. The elements have r²SCAN's structures and magnetic orders in each method, but for weak moments and moves worth under 0.05 eV, and any change that r²SCAN found in a larger supercell is added in each. Unless it's noted otherwise, the r²SCAN and rev-vdW-DF2 values are VASP's, shifted by our DFT code's difference from it on single points in r²SCAN. The HSE06 value comes from the same code and supercells as its levels, with no dispersion forces. The rev-vdW-DF2 value comes from single points in VASP on r²SCAN's structures and spins, at each charge within 0.5 eV of the lowest in r²SCAN. HSE06's and rev-vdW-DF2's formation energies haven't been checked against measurements. The charge in mid-gap is +1 in r²SCAN, +1 in HSE06, 0 in rev-vdW-DF2.", "r²SCAN": {"program": "VASP, shifted towards our DFT code", "charge": 1, "energy_eV": 6.88}, "HSE06": {"program": "our DFT code", "charge": 1, "energy_eV": 6.74, "by_charge_with_fermi_level_at_valence_band_top_eV": {"+1": 2.83, "−1": 11.56}}, "rev-vdW-DF2": {"program": "VASP, shifted towards our DFT code", "charge": 0, "energy_eV": 6.7}, "agreement": {"on_the_sign": "they agree", "spread_eV": 0.18, "spread_as_percent_of_the_mean_size": 3}}, "explaining_quantities": {"about": "These are for the first supercell, and the charges that came out stable, except those whose energy is only an estimate. Each functional relaxes from the last one's structure, and stops once it's predicted to gain under 8 meV more (16 in r²SCAN, after its first step), so distances may be a few hundredths of an Å off its own minimum, or still the last one's. One k-point can split bonds that should be equal, by as much as 6% for a soft centre in a narrow gap, and so a splitting of that size doesn't show a real distortion. A guest's move off its site may be false too. Orbitals are Kohn–Sham ones at the supercell's one k-point, which misses the band edges, and count from that functional's own valence-band top with no correction for the cell's charge, so they aren't transition levels. The nearest atoms needn't all be bonded.", "host_band_edges_on_r²SCAN's_structure_with_the_mean_potentials_aligned": {"r²SCAN": {"valence_band_top_eV": 0.0, "conduction_band_bottom_eV": 6.6}, "HSE06": {"valence_band_top_eV": -0.89, "conduction_band_bottom_eV": 6.9}}, "host_static_permittivity_in_r²SCAN_principal_values": [4.4, 4.4, 4.6], "r²SCAN": {"moments_and_shares": "within VASP's atomic spheres", "nearest_atoms_of_the_replaced_atom_Å": {"O": [1.61, 1.61, 1.62, 1.62]}, "by_charge": {"+1": {"no_atom_moved_in_this_functional": true, "nearest_atoms_Å": {"O": [1.68, 1.68, 1.69, 1.69]}, "guest_off_its_site_Å": 0.01, "largest_move_of_a_host_atom_Å": 0.11, "the_cell's_moment_μB": 0, "highest_filled_orbital": {"eV": -0.11, "percent_on_the_guest": 0}, "lowest_empty_orbital": {"eV": 4.8, "percent_on_the_guest": 31}}, "0": {"no_atom_moved_in_this_functional": true, "nearest_atoms_Å": {"O": [1.75, 1.76, 1.85, 1.87]}, "guest_off_its_site_Å": 0.25, "largest_move_of_a_host_atom_Å": 0.55, "the_cell's_moment_μB": 1, "moment_on_the_guest_μB": 0.23, "highest_filled_orbital": {"eV": 2.47, "percent_on_the_guest": 31}, "lowest_empty_orbital": {"eV": 4.05, "percent_on_the_guest": 32}}, "-1": {"nearest_atoms_Å": {"O": [1.81, 1.81, 1.95, 1.96]}, "guest_off_its_site_Å": 0.45, "largest_move_of_a_host_atom_Å": 0.8, "the_cell's_moment_μB": 0, "highest_filled_orbital": {"eV": 2.8, "percent_on_the_guest": 28}, "lowest_empty_orbital": {"eV": 7.13, "percent_on_the_guest": 30}}}}, "HSE06": {"moments_and_shares": "Hirshfeld's and Voronoi's, in our DFT code", "nearest_atoms_of_the_replaced_atom_Å": {"O": [1.61, 1.61, 1.61, 1.61]}, "by_charge": {"+1": {"nearest_atoms_Å": {"O": [1.66, 1.66, 1.66, 1.66]}, "guest_off_its_site_Å": 0.01, "largest_move_of_a_host_atom_Å": 0.09, "the_cell's_moment_μB": 0, "highest_filled_orbital": {"eV": -0.11, "percent_on_the_guest": 0}, "lowest_empty_orbital": {"eV": 6.68, "percent_on_the_guest": 28}}, "-1": {"nearest_atoms_Å": {"O": [1.81, 1.81, 1.95, 1.95]}, "guest_off_its_site_Å": 0.47, "largest_move_of_a_host_atom_Å": 0.8, "the_cell's_moment_μB": 0, "highest_filled_orbital": {"eV": 2.95, "percent_on_the_guest": 34}, "lowest_empty_orbital": {"eV": 8.32, "percent_on_the_guest": 22}}}}, "DD-RSH-CAM": {"moments_and_shares": "Hirshfeld's and Voronoi's, in our DFT code", "nearest_atoms_of_the_replaced_atom_Å": {"O": [1.59, 1.59, 1.59, 1.59]}, "by_charge": {"+1": {"nearest_atoms_Å": {"O": [1.64, 1.64, 1.64, 1.64]}, "guest_off_its_site_Å": 0.0, "largest_move_of_a_host_atom_Å": 0.08, "the_cell's_moment_μB": 0, "highest_filled_orbital": {"eV": -0.11, "percent_on_the_guest": 0}, "lowest_empty_orbital": {"eV": 10.49, "percent_on_the_guest": 22}}, "-1": {"nearest_atoms_Å": {"O": [1.77, 1.77, 1.91, 1.91]}, "guest_off_its_site_Å": 0.45, "largest_move_of_a_host_atom_Å": 0.8, "the_cell's_moment_μB": 0, "highest_filled_orbital": {"eV": 3.92, "percent_on_the_guest": 41}, "lowest_empty_orbital": {"eV": 11.56, "percent_on_the_guest": 5}}}}}, "structure": {"host": {"relaxed_in": "r²SCAN", "relaxed_by": "our DFT code", "cell": {"a": 4.92, "c": 5.416}, "sites": [["Si", "3a", 0.4689, 0, "2/3"], ["O", "6c", 0.1439, 0.7308, 0.5489]], "starting_structure": "a measured one from the Crystallography Open Database"}, "defect_in_r²SCAN": {"supercell_vectors_Å": [[-4.92, -8.521, 0.0], [-9.839, 0.0, 0.0], [0.0, 0.0, -10.832]], "the_16_nearest_atoms_from_the_guest_by_charge_Å": {"+1": [["O", -1.01, -1.2, -0.61], ["O", -1.01, 1.2, 0.6], ["O", 0.99, -0.56, 1.25], ["O", 1.0, 0.56, -1.24], ["Si", 1.49, 2.04, -1.84], ["Si", 1.48, -2.05, 1.84], ["Si", -1.01, 2.32, 1.85], ["Si", -1.01, -2.33, -1.85], ["O", 1.51, 3.08, -0.62], ["O", 1.51, -3.08, 0.61], ["O", 0.48, 2.47, 2.42], ["O", 0.48, -2.48, -2.42], ["O", -1.98, 1.75, -2.42], ["O", -1.99, -1.76, 2.42], ["O", 0.45, 2.5, -2.98], ["O", 0.45, -2.5, 2.98]], "0": [["O", -0.94, 1.38, 0.54], ["O", 0.99, 0.76, -1.25], ["O", -1.34, -0.78, -0.99], ["O", 1.22, -0.2, 1.41], ["Si", 1.61, -1.72, 1.86], ["Si", -1.09, -2.07, -1.97], ["Si", -0.97, 2.48, 1.74], ["Si", 1.47, 2.2, -1.82], ["O", 1.59, -2.78, 0.63], ["O", 0.45, -2.23, -2.44], ["O", -1.85, -1.56, 2.31], ["O", 0.5, 2.7, 2.36], ["O", 1.53, 3.3, -0.64], ["O", -2.02, 2.03, -2.46], ["O", 0.58, -2.25, 3.0], ["O", -1.55, -3.43, -1.24]], "-1": [["O", -1.27, 1.18, 0.53], ["O", -1.23, -1.22, -0.53], ["O", 0.04, 0.75, -1.8], ["O", 0.04, -0.78, 1.8], ["Si", 0.9, 2.06, -2.04], ["Si", 0.91, -2.1, 2.01], ["Si", -1.41, 2.23, 1.73], ["Si", -1.39, -2.24, -1.76], ["O", 1.08, 3.04, -0.74], ["O", 1.09, -3.05, 0.69], ["O", 0.01, 2.52, 2.45], ["O", 0.02, -2.55, -2.48], ["O", 3.5, -1.09, -0.7], ["O", 3.51, 1.09, 0.67], ["O", -2.44, 1.86, -2.44], ["O", 2.41, 1.74, -2.56]]}}}, "notes": {"on all the methods": ["Charges from +1 to −1 were calculated, in a supercell of 72 atoms whose images lie 9.8 Å apart. There, at one mean-value k-point, away from Γ, VASP relaxed 40 defect structures with PBEsol, and then, with r²SCAN, the best at each charge that the defect held. A relaxation stops, often at its first step in the second functional, once it is predicted to gain under 4 meV more in the first or 8 meV in the second (16 after its first step), and that gain is counted. One that runs out of steps may have up to 50 meV left. The size correction (after Kumagai and Oba) uses a static permittivity of 4.4 to 4.6 by axis. Of the structures in PBEsol, 28 began from random distortions, at charges of +1, 0 and −1, and one of these came to no usable end. Where PBEsol left other forms near the best there, the lowest few were relaxed in r²SCAN too. That stage, with its finds carried to nearby charges, lowered the first supercell's own state by 0.09 eV at −1. Since the first supercell's size can decide between close structures, one more of them, at a charge of −1, was relaxed in r²SCAN in a larger one too. No clearly lower state came of that.", "Only the nearest neighbours are listed, so longer bonds may be left out.", "Every value leaves out spin–orbit coupling, which in r²SCAN hardly changes the host's gap.", "The host was relaxed with its symmetry kept. On a coarser k-mesh that both codes took, VASP's gap with the supercell's PAW files differs from our DFT code's in HSE06 by −0.005 eV (−0.1%), and in DD-RSH-CAM by −0.001 eV (+0.0%).", "DD-RSH-CAM's share of exact exchange comes from the electronic permittivity in r²SCAN, and wasn't made self-consistent. Fitted to the screening in the random-phase approximation on r²SCAN's bands, its inverse range is 1.42 Å⁻¹.", "The search can still miss a lower structure. In 91 settled defects of a random sample, twelve further random starting structures at each charge that they held lowered the least energy at some Fermi level by over 0.1 eV in 11, in r²SCAN's first supercell. The median of those falls was 0.4 eV (17% of the gap), and the largest 1.9 eV. Counting unstable charges too, 27 of 424 states fell by over 0.1 eV. This record's values include no such further random structures.", "At a charge of −1, the stage with random starts replaced the search's earlier state, for a gain of under 0.5 eV. That earlier state may not have gone on to any larger supercell or hybrid, where it could be the lower. ", "To scale any error here, 0.1 eV is 1.3% of this crystal's gap in HSE06. The tests and other runs of ours that the methods' notes cite mostly used earlier builds of the programs."], "on r²SCAN": ["Aligned by the mean electrostatic potential, HSE06's valence-band top lies 0.89 eV below r²SCAN's, and its conduction-band bottom 0.30 eV above r²SCAN's, whose gap is 6.60 eV with the supercell's settings. Unless it is said below, a deep level stays put while those edges move, so its depth changes by that edge's shift.", "With r²SCAN, VASP also relaxed the states that are stable or nearly so in a larger supercell, of 162 atoms whose images lie 13.8 Å apart, and corrected them likewise. That changed their energies by +0.02 eV at +1, −0.08 eV at 0 and −0.13 eV at −1. The results include those changes, while the structures and the relaxation that follows a capture are the first cell's. Any other charge takes the change of the nearest one that was repeated. Counting from the valence-band top, the first cell alone gave (+1/0) at 4.34 eV; (0/−1) at 4.44 eV.", "At a charge of +1, it has 4 O at 1.69 Å, where Si had 4 O at 1.61 Å. At a charge of 0, with one unpaired electron and 86% of the atoms' spin on two O and one As, it has 4 O at 1.75 to 1.87 Å, where Si had 4 O at 1.61 Å. At a charge of −1, it has 4 O at 1.81 to 1.96 Å, where Si had 4 O at 1.61 Å, and lies 0.5 Å off the site, and 2 O atoms have moved 0.8 Å off their sites.", "At a charge of 0 the defect can capture a hole from the valence-band top, which frees 4.24 eV. The atoms then move, by 4.5 amu^½ Å in mass-weighted distance, and give 2.49 eV to phonons, so the emission peaks at 1.75 eV. Of that relaxation, 0.36 eV is the correction for the cell's size, mostly for the ions' polarisation beyond it. The motion and its forces are only those within the cell. By the forces that set off that motion, the phonons' mean energy is 65 meV, and so the Huang–Rhys factor is 39. That makes the band 0.94 eV wide at half its height in the cold, and 1.03 eV at 300 K. The two states' parabolas cross 0.31 eV up, which is the classical barrier to capture without light. Any error in HSE06's gap passes into these energies. Stiff modes rule the phonons' mean energy, so the Huang–Rhys factor is a lower bound. The hole is taken from its band's edge, though by this method it first traps itself in this crystal, by 0.68 eV, which would lower the zero-phonon line by as much. In our tests of an earlier version of this method in GaN, emission peaks were 0.15 to 0.9 eV too low, or 4 to 26% of its gap.", "O₂ is taken as no richer than at 1000 K and 1 bar, and all else is at 0 K. With the Fermi level less than 2.37 eV above the valence-band top, or less than 1.53 eV below the conduction-band bottom, its energy is below zero, so it would form until it had pushed the Fermi level back.", "The charge 0 is stable by only 0.08 eV, which is within this method's error, so it may not be stable at all. HSE06 often makes so wide a gap too narrow, by a few tenths of an eV or, in the widest, by over 2 eV, so levels may lie further from one edge or both than is given, and one just inside the true gap may be missed. The edges' error also passes into the formation energies of charged states, and of those with a shallow or localised carrier.", "The chemical potentials rest on energies at 0 K in r²SCAN, by our DFT code, of the elements, the host and any competing phases, each relaxed within its symmetry and searched for lower magnetic states in small cells. Those phases were picked from lists of known and predicted crystals by earlier calculations and learned potentials' estimates, so one may have been missed. Unmeasured cells that seem to be only the host with a little of the guest weren't counted."], "on HSE06": ["Our DFT code then relaxed the perfect cell and four of the defect's structures in HSE06, on the same lattice. The perfect cell's atoms moved by up to 0.02 Å, which gained 0.04 eV, and the defect's structures were given the same moves beforehand. The valence-band top and the gap of 7.82 eV are HSE06's by our DFT code for the crystal's own cell, whose atoms were relaxed likewise, but on a k-mesh and with its symmetry kept. That widened the gap by 0.03 eV.", "At each structure's end our DFT code searched for a lower electronic state, with the net spin free. The atoms were held in that search, so it can miss a state that is lower only once they have moved. For the states that count it found none more than 0.03 eV lower.", "At a charge of 0 the defect was also relaxed from the structure and spin that it has in DD-RSH-CAM, which gave no clearly lower state that it holds tightly.", "With r²SCAN, VASP also relaxed the states that are stable or nearly so in a larger supercell, of 162 atoms whose images lie 13.8 Å apart, and corrected them likewise. That changed their energies by +0.02 eV at +1, −0.08 eV at 0 and −0.13 eV at −1. HSE06 wasn't run in that cell, and its energies at those charges are given the same changes. Any other charge takes the change of the nearest one that was repeated.", "As the Fermi level rises through the gap, the defect's charge goes from +1 to −1. (+1/−1) lies 4.37 eV above the valence-band top and 3.46 eV below the conduction-band bottom. It takes more than one electron at once, but there the charge 0 lies 0.08 eV higher, so near that a negative U isn't shown.", "Counting from the valence-band top, the study from r²SCAN's energies, in HSE06's gap of 7.79 eV on r²SCAN's structure, has (+1/0) at 4.24 eV; (0/−1) at 4.39 eV.", "At a charge of +1, it has 4 O at 1.66 Å, where Si had 4 O at 1.61 Å. At a charge of −1, it has 4 O at 1.81 to 1.95 Å, where Si had 4 O at 1.61 Å, and lies 0.5 Å off the site, and 2 O atoms have moved 0.8 Å off their sites.", "The defect's own relaxation in HSE06 gained 0.02 eV at +1, 0.02 eV at 0 and 0.01 eV at −1.", "The following capture's numbers are only for information, and aren't settled, since one of its two states isn't counted as stable. At a charge of −1 the defect can capture a hole from the valence-band top, which frees 4.29 eV. The atoms then move, by 9.0 amu^½ Å in mass-weighted distance, and give 1.60 eV to phonons, so the emission peaks at 2.69 eV. Of that relaxation, 0.37 eV is the correction for the cell's size, mostly for the ions' polarisation beyond it. The motion and its forces are only those within the cell. By the forces that set off that motion, the phonons' mean energy is 77 meV, and so the Huang–Rhys factor is 21. That makes the band 0.82 eV wide at half its height in the cold, and 0.87 eV at 300 K. The two states' parabolas cross 1.1 eV up, which is the classical barrier to capture without light. Any error in HSE06's gap passes into these energies. This capture is at the level (0/−1), 4.29 eV above the valence-band top and 3.53 eV below the conduction-band bottom. That isn't among the levels above, since the state at a charge of 0 misses being stable by 0.08 eV where it comes nearest. In that state, with one unpaired electron and 84% of the atoms' spin on one As and two O, it has 4 O at 1.73 to 1.86 Å, where Si had 4 O at 1.61 Å.", "HSE06 often makes so wide a gap too narrow, by a few tenths of an eV or, in the widest, by over 2 eV, so levels may lie further from one edge or both than is given, and one just inside the true gap may be missed."], "on DD-RSH-CAM": ["Our DFT code then relaxed the perfect cell and four of the defect's structures in DD-RSH-CAM, on the same lattice. The perfect cell's atoms moved by up to 0.10 Å, which gained 1.10 eV, and the defect's structures were given the same moves beforehand. The valence-band top and the gap of 10.96 eV are DD-RSH-CAM's by our DFT code for the crystal's own cell, whose atoms were relaxed likewise, but on a k-mesh and with its symmetry kept. That widened the gap by 0.13 eV. DD-RSH-CAM's share of exact exchange falls from 100% at short range to 42% at long range, which is the inverse of the crystal's electronic permittivity, and is half way between at 0.3 Å.", "At each structure's end our DFT code searched for a lower electronic state, with the net spin free. The atoms were held in that search, so it can miss a state that is lower only once they have moved. For the states that count it found none more than 0.03 eV lower.", "At a charge of 0 the defect was also relaxed from the structure and spin that it has in HSE06, which gave no clearly lower state that it holds tightly.", "With r²SCAN, VASP also relaxed the states that are stable or nearly so in a larger supercell, of 162 atoms whose images lie 13.8 Å apart, and corrected them likewise. That changed their energies by +0.02 eV at +1, −0.08 eV at 0 and −0.13 eV at −1. DD-RSH-CAM wasn't run in that cell, and its energies at those charges are given the same changes. Any other charge takes the change of the nearest one that was repeated.", "As the Fermi level rises through the gap, the defect's charge goes from +1 to −1. (+1/−1) lies 6.69 eV above the valence-band top and 4.27 eV below the conduction-band bottom. It takes more than one electron at once (negative U), and there the charge 0 lies 0.14 eV higher.", "Counting from the valence-band top, the study from r²SCAN's energies, in HSE06's gap of 7.8 eV, has (+1/0) at 4.24 eV; (0/−1) at 4.39 eV. That puts (+1/0) 3.56 eV and (0/−1) 3.40 eV below HSE06's conduction-band bottom.", "At a charge of +1, it has 4 O at 1.64 Å, where Si had 4 O at 1.59 Å. At a charge of −1, it has 4 O at 1.77 to 1.91 Å, where Si had 4 O at 1.59 Å, and lies 0.4 Å off the site, and 2 O atoms have moved 0.8 Å off their sites.", "The defect's own relaxation in DD-RSH-CAM gained 0.05 eV at +1, 0.15 eV at 0 and 0.10 eV at −1.", "The following capture's numbers are only for information, and aren't settled, since one of its two states isn't counted as stable. At a charge of −1 the defect can capture a hole from the valence-band top, which frees 6.55 eV. The atoms then move, by 9.7 amu^½ Å in mass-weighted distance, and give 1.67 eV to phonons, so the emission peaks at 4.89 eV. Of that relaxation, 0.38 eV is the correction for the cell's size, mostly for the ions' polarisation beyond it. The motion and its forces are only those within the cell. By the forces that set off that motion, the phonons' mean energy is 83 meV, and so the Huang–Rhys factor is 20. That makes the band 0.88 eV wide at half its height in the cold, and 0.91 eV at 300 K. The two states' parabolas cross 3.6 eV up, which is the classical barrier to capture without light. Any error in DD-RSH-CAM's gap passes into these energies. This capture is at the level (0/−1), 6.55 eV above the valence-band top and 4.41 eV below the conduction-band bottom. That isn't among the levels above, since the state at a charge of 0 misses being stable by 0.14 eV where it comes nearest. In that state, with one unpaired electron and 88% of the atoms' spin on one As and two O, it has 4 O at 1.69 to 1.81 Å, where Si had 4 O at 1.59 Å.", "In our tests on oxides of Zn, Cd or main-group metals, DD-RSH-CAM's gap was usually wider than the measured one, in nine of them by 0.7 eV on average. So this gap may be too wide, and levels may lie nearer one edge or both than is given."]}, "run_times": ["HSE06 single point, with a search for lower states, in our DFT code (72 atoms): 142 s on 8 vCPUs (AMD EPYC).", "HSE06 relaxation, with a search for lower states, in our DFT code, 2 runs (72 atoms): 133 to 1,023 s each on 8 vCPUs (AMD EPYC, Intel Xeon).", "HSE06 band edges of the host in our DFT code (9 atoms): 10 s on 16 vCPUs (AMD EPYC).", "HSE06 relaxation of the host's own cell in our DFT code (9 atoms): 19 s on 8 vCPUs (AMD EPYC).", "HSE06 band edges of the host in our DFT code (9 atoms): 29 s on 8 vCPUs (Intel Xeon).", "HSE06 relaxation, with a search for lower states, in our DFT code, 3 runs (72 atoms): 13 to 29 s each on one H200.", "HSE06 relaxation, with a search for lower states, in our DFT code (72 atoms): 18 s on one H100.", "DD-RSH-CAM single point, with a search for lower states, in our DFT code (72 atoms): 212 s on 8 vCPUs (AMD EPYC).", "DD-RSH-CAM relaxation, with a search for lower states, in our DFT code, 2 runs (72 atoms): 233 to 1,546 s each on 8 vCPUs (AMD EPYC, Intel Xeon).", "DD-RSH-CAM band edges of the host in our DFT code (9 atoms): 22 s on 16 vCPUs (AMD EPYC).", "DD-RSH-CAM relaxation of the host's own cell in our DFT code (9 atoms): 56 s on 8 vCPUs (AMD EPYC).", "DD-RSH-CAM band edges of the host in our DFT code (9 atoms): 30 s on 8 vCPUs (AMD EPYC).", "DD-RSH-CAM relaxation, with a search for lower states, in our DFT code, 3 runs (72 atoms): 22 to 41 s each on one H200.", "HSE06 single point, with a search for lower states, in our DFT code (72 atoms): 17 s on one H200.", "DD-RSH-CAM relaxation, with a search for lower states, in our DFT code (72 atoms): 45 s on one H100.", "DD-RSH-CAM single point, with a search for lower states, in our DFT code (72 atoms): 24 s on one H200.", "HSE06 single point of a reference in our DFT code, 2 runs (2 atoms): 11 to 57 s each on 8 vCPUs (AMD EPYC).", "r²SCAN single point, with a search for lower states, in our DFT code, 4 runs (72 atoms): 26 to 82 s each on 8 vCPUs (AMD EPYC).", "r²SCAN single point of a reference in our DFT code, 2 runs (2 atoms): 3 to 6 s each on 8 vCPUs (AMD EPYC).", "G₀W₀ of the host in our DFT code (9 atoms): 6 s on 16 vCPUs (AMD EPYC).", "G₀W₀ of a doped supercell in our DFT code, 2 runs (72 atoms): 49 to 129 s each on 16 vCPUs (AMD EPYC)."]}